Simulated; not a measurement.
{"material": "hydrogenated amorphous silicon, with 10% H", "defect": "B in place of Si", "method": "These results are calculated by density functional theory, in the hybrid HSE06 unless a key names another functional. The film is modelled by 6 periodic cells, with no surface, which were chosen from 20 for a low energy, a wide gap and few dangling bonds. First learned NEP potentials quenched them from the melt at about 20 K/ps and a chosen density, with springs against gas molecules, and the learned PET-MAD-S 1.6 annealed those. r²SCAN then aged each by keeping whichever of over 100 local disturbances lowered it, and r²SCAN+rVV10 relaxed it to zero stress. Plain r²SCAN then relaxed its atoms once more. Each site is a random Si atom of a cell. The film only relaxes about the defect, and isn't melted or annealed with it, so an impurity that was there during growth may be bonded otherwise. A plane-wave PAW code relaxed each charge at fixed volume and spin, first in r²SCAN (500 eV) from distorted starts and from the neighbouring charges' structures, and then in HSE06 (450 eV) from the best of those, at Γ. Spin–orbit coupling and zero-point motion are left out. Charged cells have Kumagai and Oba's correction, and vertical levels that of Gake et al., both in our own code, with the film's dielectric constants from perturbation theory in r²SCAN, at Γ in one to three of its cells.", "known_error": "The cell's size and the search weren't tested for this film. In oxides and nitrides each moved a site's level in HSE06 by about 0.2 eV. Three of its six cells have a three-fold Si of their own, and HSE06 gaps about 0.35 eV narrower. A state with no unpaired electron may hold its pair away from any added defect.", "check_against_measurements": "Only one quantity was checked in this film. In HSE06, the U of the dangling bond that an H vacancy leaves was 0.15 eV, with a standard deviation of 0.24 over four sites, against about 0.3 from spin resonance.", "definitions": "A level is the Fermi level at which two relaxed charges are equal in energy, whatever barrier lies between them. A vertical level keeps the atoms of its first charge, and has no attraction between electron and hole. Each method's edges are its own highest filled and lowest empty levels of the same cell with nothing added. They can be tail states, and they and the film's own traps can lie on the miscoordinated atoms that a fast quench leaves. U is the level at which a charge gains an electron less that at which it loses one. It is given only at sites where every carrier is on or beside the defect, and the spin on the B changes in both steps with no bond between anions made or broken, so its mean needn't be the difference of the mean levels. A carrier counts as spread if under about half of it lies in a sphere of 15 atoms' volume. So small a cell can't hold a shallow, hydrogen-like state. A state with no unpaired electron is spin-restricted. Each method has its own state of each charge, which is the lowest that it found, except that one with a spread carrier has to be 0.7 eV lower to count, and one with a carrier trapped elsewhere 0.5 eV. Charges that weren't tried can be lower, as the film itself can trap further carriers. A bond is any contact within 0.45 Å of the covalent radii's sum that no third atom bridges at over 80°. Formation energies have the Fermi level at the method's own valence edge, and exchange atoms with α-rhombohedral B and Si. They leave out what the glass itself gained, where undoing the defect shows a gain. An atom's spin or share is that in its Voronoi cell.", "charges_tried": ["0", "−1"], "site": "3 of 6", "place_angstrom": [11.37, 2.73, 1.39], "bonds_of_the_Si_that_was_there_in_r2scan": "Si at 2.35, Si at 2.35, Si at 2.37, Si at 2.37 Å", "the_host_cells_atoms_by_number_of_bonds_in_r2scan": {"H": {"1": 12}, "Si": {"4": 108}}, "structure_before_relaxing_made_from_the_r2scan_host": {"lattice_angstrom": [[13.092, -0.107, 0.419], [-0.102, 13.151, -0.195], [0.42, -0.197, 13.669]], "positions_angstrom": {"H1": [7.37, 0.28, 14.15], "H2": [7.08, 10.82, 10.46], "H3": [4.53, 6.24, 8.79], "H4": [6.27, 8.94, 11.73], "H5": [3.69, 0.31, 10.51], "H6": [7.5, 12.5, 8.86], "H7": [2.49, 1.57, 0.04], "H8": [5.44, 0.94, 9.46], "H9": [5.31, 12.03, 9.35], "H10": [3.53, 3.29, 0.31], "H11": [2.02, 3.11, 12.5], "H12": [5.24, 0.09, 12.86], "Si13": [9.2, 2.67, 0.45], "Si14": [9.22, 7.9, 8.12], "Si15": [5.85, 9.51, 3.72], "Si16": [3.62, 3.56, 8.91], "Si17": [6.36, 6.11, 5.45], "Si18": [1.07, 11.86, 9.48], "Si19": [5.05, 0.14, 4.82], "Si20": [4.52, 8.5, 0.64], "Si21": [11.64, 3.73, 10.83], "Si22": [10.84, 5.83, 13.59], "Si23": [9.3, 12.93, 11.33], "Si24": [1.98, 12.8, 6.16], "Si25": [3.31, 0.64, 3.17], "Si26": [3.12, 4.89, 7.03], "Si27": [6.84, 10.6, 1.84], "Si28": [6.11, 6.5, 3.17], "Si29": [12.26, 4.75, 0.59], "Si30": [9.53, 12.3, 1.13], "Si31": [12.66, 8.75, 6.52], "Si32": [11.69, 2.58, 3.74], "Si33": [11.62, 10.87, 7.05], "Si34": [3.86, 3.32, 5.41], "Si35": [4.82, 11.8, 12.43], "Si36": [7.37, 0.67, 4.51], "Si37": [11.56, 1.54, 10.22], "Si38": [4.92, 11.03, 5.27], "Si39": [12.8, 0.67, 14.03], "Si40": [1.67, 2.43, 9.47], "Si41": [4.31, 9.27, 9.75], "Si42": [6.95, 3.21, 7.7], "Si43": [5.16, 1.91, 8.38], "Si44": [1.43, 4.48, 12.39], "Si45": [12.91, 3.35, 6.95], "Si46": [11.78, 12.35, 1.74], "Si47": [8.58, 3.84, 10.55], "Si48": [3.6, 4.35, 1.35], "Si49": [4.95, 10.8, 0.65], "Si50": [9.93, 4.06, 12.43], "Si51": [8.07, 12.18, 2.91], "Si52": [1.91, 0.54, 12.98], "Si53": [12.14, 0.24, 4.07], "Si54": [11.72, 0.04, 12.05], "Si55": [2.09, 5.97, 0.35], "Si56": [10.91, 6.9, 9.48], "Si57": [12.92, 10.21, 1.94], "Si58": [0.6, 3.64, 4.22], "Si59": [4.31, 6.86, 6.4], "Si60": [7.86, 3.88, 1.9], "Si61": [12.3, 11.05, 11.11], "Si62": [8.82, 10.16, 0.56], "Si63": [9.22, 1.57, 9.99], "Si64": [9.26, 10.53, 4.07], "Si65": [0.13, 12.56, 7.48], "Si66": [7.81, 2.95, 4.09], "Si67": [9.67, 10.25, 8.28], "Si68": [1.59, 9.35, 4.98], "Si69": [6.2, 3.82, 5.56], "Si70": [3.1, 11.76, 1.71], "Si71": [11.12, 7.55, 11.88], "Si72": [0.88, 5.22, 7.79], "Si73": [13.08, 1.56, 8.45], "Si74": [8.5, 7.1, 5.87], "Si75": [3.05, 7.82, 13.1], "Si76": [1.41, 9.53, 13.22], "Si77": [9.28, 5.8, 2.05], "Si78": [3.33, 7.42, 10.82], "Si79": [7.71, 9.17, 5.17], "Si80": [8.78, 0.35, 13.66], "Si81": [5.61, 11.04, 10.41], "Si82": [5.88, 5.07, 1.33], "Si83": [13.06, 8.96, 11.84], "Si84": [7.33, 7.9, 11.59], "Si85": [9.33, 9.08, 12.05], "Si86": [0.19, 6.35, 1.69], "Si87": [13.01, 7.26, 8.4], "Si88": [4.5, 5.42, 10.06], "Si89": [8.79, 0.04, 6.31], "Si90": [10.01, 10.77, 10.53], "Si91": [1.46, 10.79, 3.12], "Si92": [10.63, 12.04, 5.26], "Si93": [8.98, 1.9, 7.72], "Si94": [1.35, 8.28, 9.61], "Si95": [10.29, 4.69, 9.17], "Si96": [0.79, 6.0, 3.95], "Si97": [9.67, 8.93, 2.33], "Si98": [7.25, 7.24, 9.24], "Si99": [2.83, 3.04, 3.3], "Si100": [3.89, 1.22, 6.52], "Si101": [6.42, 10.16, 6.84], "Si102": [5.46, 8.32, 7.99], "Si103": [9.93, 3.73, 4.88], "Si104": [2.75, 7.37, 4.55], "Si105": [11.91, 8.21, 2.61], "Si106": [2.87, 10.67, 6.37], "Si107": [6.8, 6.92, 13.76], "Si108": [2.47, 10.16, 8.68], "Si109": [4.32, 7.94, 2.92], "Si110": [11.99, 7.28, 4.79], "Si111": [6.81, 4.91, 9.47], "Si112": [2.23, 0.55, 10.7], "Si113": [7.91, 11.67, 7.71], "Si114": [2.61, 11.56, 13.19], "Si115": [1.21, 12.97, 3.98], "Si116": [7.8, 7.55, 1.97], "Si117": [10.55, 3.54, 7.12], "Si118": [0.75, 4.46, 10.13], "Si119": [10.01, 6.0, 4.35], "B120": [11.37, 2.73, 1.39]}}, "gap_in_hse06_ev": 1.63, "gap_in_r2scan_ev": 1.26, "levels": [{"charges": "0/−1", "above_valence_edge_in_hse06_ev": 0.39, "below_conduction_edge_in_hse06_ev": 1.23, "above_valence_edge_in_r2scan_ev": 0.25, "notes_on_hse06": ["Here a carrier lies mainly on the film's atoms beyond the defect's first neighbours at charge 0, in a trap that the film has anyway or that the defect made."]}], "states_in_hse06": [{"charge": "0", "unpaired_electrons": 1, "carriers": "some trapped elsewhere in the film", "lowest_of_the_charges_tried_at_fermi_levels": "below 0.39 eV", "formation_energy_in_r2scan_ev": 0.9, "bonds_of_the_added_B": "Si at 2.05, Si at 2.06, Si at 2.07, Si at 2.07 Å", "atoms_with_most_spin": [{"atom": "Si54", "spin": 0.14, "from_the_added_atom_angstrom": 3.8, "bonds": "Si at 2.35, Si at 2.38, Si at 2.38, Si at 2.45 Å"}, {"atom": "Si63", "spin": 0.14, "from_the_added_atom_angstrom": 5.8, "bonds": "Si at 2.31, Si at 2.35, Si at 2.40, Si at 2.41 Å"}, {"atom": "Si37", "spin": 0.11, "from_the_added_atom_angstrom": 4.9, "bonds": "Si at 2.31, Si at 2.36, Si at 2.38, Si at 2.41 Å"}, {"atom": "Si23", "spin": 0.1, "from_the_added_atom_angstrom": 5.1, "bonds": "Si at 2.33, Si at 2.35, Si at 2.41, Si at 2.45 Å"}], "unpaired_electrons_tried_in_either_method": [1], "starts": {"HSE06": 3, "r²SCAN": 12}, "largest_force_ev_per_angstrom": 0.015, "relaxed_positions_of_atoms_that_moved_over_0.15_angstrom": {"H1": [7.56, 0.39, 13.84], "H11": [2.2, 3.11, 12.41], "Si13": [9.52, 2.68, 0.56], "Si22": [10.98, 5.78, 13.65], "Si23": [9.46, 12.97, 11.2], "Si29": [12.25, 4.43, 0.69], "Si32": [11.67, 2.59, 3.45], "Si39": [12.71, 0.85, 14.19], "Si54": [11.88, 0.07, 12.13], "Si80": [9.03, 0.44, 13.58]}}, {"charge": "−1", "unpaired_electrons": 0, "lowest_of_the_charges_tried_at_fermi_levels": "above 0.39 eV", "formation_energy_in_r2scan_ev": 1.15, "correction_included_in_hse06_ev": 0.15, "bonds_of_the_added_B": "Si at 2.06, Si at 2.06, Si at 2.07, Si at 2.08 Å", "unpaired_electrons_tried_in_either_method": [0], "starts": {"HSE06": 1, "r²SCAN": 10}, "largest_force_ev_per_angstrom": 0.029, "relaxed_positions_of_atoms_that_moved_over_0.15_angstrom": {"H1": [7.45, 0.44, 14.13], "H11": [2.2, 3.13, 12.41], "Si13": [9.5, 2.65, 0.54], "Si22": [10.97, 5.75, 13.63], "Si29": [12.24, 4.42, 0.69], "Si32": [11.67, 2.59, 3.44], "Si39": [12.69, 0.85, 14.14], "Si86": [0.1, 6.22, 1.68]}}], "converged_relaxations_on_16_vcpus": {"HSE06": {"count": 4, "median_seconds": 142, "longest_seconds": 182}, "r²SCAN": {"count": 22, "median_seconds": 32, "longest_seconds": 63}}}